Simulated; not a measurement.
{"material": "amorphous Zr₅₆Ti₄₄ oxide", "nominal_atomic_percent": {"O": 66.67, "Ti": 14.67, "Zr": 18.67}, "how_its_cells_were_made": "The learned potential PET-MAD-S 1.6 cooled 6 melts of about 102 atoms (starting temperature 3600 to 3900 K) at 79 to 86 K/ps, with its pressure corrected to DFT's, to 45% of their starting temperature, and then to 300 K in a few ps. VASP, in r²SCAN+rVV10 without spin, then relaxed each glass's atoms and volume at 0 K. Springs kept the hot anions from pairing. So fast a quench leaves more disorder than a real glass has, and the composition may really crystallise or unmix.", "cell": "Number 6 of 6. One cell's values scatter about the glass's.", "atoms_in_the_cell": {"O": 68, "Ti": 15, "Zr": 19}, "structure": {"method": "A learned potential's quench, last relaxed in r²SCAN+rVV10 by our DFT code.", "cubic_cell_side_angstrom": 10.687, "positions_angstrom": {"O": [[8.02, 6.97, 10.06], [4.42, 8.96, 2.86], [0.56, 4.25, 8.31], [10.3, 7.66, 1.21], [2.93, 5.41, 7.12], [4.62, 6.0, 3.0], [9.94, 1.87, 2.39], [9.69, 6.71, 8.2], [4.04, 7.18, 5.44], [6.67, 6.92, 4.5], [10.14, 9.64, 2.96], [8.21, 7.99, 6.63], [8.01, 9.39, 0.85], [2.72, 9.11, 0.62], [1.25, 2.44, 9.94], [3.71, 2.43, 6.93], [1.91, 7.65, 2.52], [1.12, 8.22, 7.54], [2.32, 2.4, 4.23], [0.58, 6.21, 5.94], [2.93, 5.33, 1.25], [8.53, 5.37, 6.19], [7.35, 0.93, 2.71], [2.18, 10.45, 3.84], [5.29, 0.36, 7.41], [7.9, 6.53, 1.89], [6.62, 4.37, 4.66], [9.52, 1.75, 10.29], [1.31, 1.52, 7.07], [10.52, 1.43, 4.69], [7.56, 4.12, 2.16], [9.14, 3.08, 7.24], [7.55, 9.13, 3.32], [3.45, 7.76, 7.84], [2.35, 0.91, 1.62], [0.49, 3.73, 5.69], [4.69, 0.62, 4.42], [3.99, 4.41, 4.87], [1.77, 4.99, 3.72], [9.33, 7.31, 3.91], [6.1, 7.47, 8.59], [4.9, 0.79, 1.81], [5.7, 5.17, 10.15], [5.95, 3.14, 8.18], [2.77, 10.31, 9.03], [6.89, 2.08, 5.66], [4.03, 1.75, 9.55], [7.82, 4.85, 8.67], [9.92, 0.18, 8.25], [1.86, 8.07, 4.95], [9.72, 5.08, 0.03], [10.6, 9.83, 5.83], [3.45, 4.34, 9.44], [3.71, 7.15, 10.15], [6.42, 2.81, 0.29], [7.87, 10.44, 5.44], [2.9, 10.36, 6.26], [7.99, 9.33, 8.93], [5.87, 5.56, 6.92], [9.94, 4.86, 3.6], [5.66, 9.2, 5.57], [0.3, 10.62, 0.65], [5.8, 7.91, 1.0], [1.12, 3.42, 1.57], [4.32, 3.02, 2.59], [10.54, 8.74, 9.59], [5.57, 10.05, 10.5], [1.22, 6.44, 9.91]], "Ti": [[10.25, 4.84, 6.87], [5.23, 5.78, 5.13], [7.78, 6.51, 8.02], [5.13, 3.3, 9.68], [0.32, 1.83, 0.82], [6.68, 8.54, 9.96], [2.24, 7.11, 6.51], [3.43, 1.31, 3.2], [1.15, 0.37, 5.59], [7.28, 8.55, 5.15], [3.43, 4.65, 2.92], [3.55, 0.79, 7.67], [10.09, 6.78, 10.16], [6.08, 0.51, 5.79], [8.85, 8.08, 2.21]], "Zr": [[9.02, 0.36, 3.81], [9.87, 8.89, 7.53], [10.53, 2.17, 8.37], [0.63, 6.68, 3.92], [2.16, 8.35, 9.34], [6.31, 2.57, 2.24], [1.33, 9.59, 2.12], [7.23, 3.77, 6.72], [2.53, 3.69, 6.08], [9.31, 10.35, 10.17], [0.38, 3.21, 3.58], [7.62, 5.07, 0.24], [3.72, 9.13, 4.77], [3.72, 0.26, 0.09], [4.45, 6.07, 8.56], [8.03, 5.5, 3.73], [3.86, 7.3, 1.48], [6.12, 9.78, 1.94], [1.68, 4.46, 10.4]]}}, "density": {"method": "The volume that VASP's r²SCAN+rVV10 gave after the learned potential's quench.", "known_error": "It was 4% from the measured density (root mean square) in 45 oxide glasses and dense films.", "g_per_cm3": 4.81}, "thermal_conductivity": {"method": "Calculated by the harmonic theory of Allen and Feldman, in r²SCAN+rVV10 without spin, by our plane-wave PAW DFT code. That relaxed the cell's atoms again at its volume, to 0.003 eV/Å, and found its force constants by perturbation theory, at 500 eV and Γ. They were interpolated to 4×4×4 wavevectors, with the long-ranged forces of the Born charges. A mode's diffusivity sums its couplings to the others by the heat flux, and we gave that sum's delta function a Gaussian's standard deviation of 1.2 meV, which is four spacings of the lower half of the modes. The modes have Bose–Einstein statistics, and the structure is frozen at every temperature. Anharmonicity, the long free paths of sound waves, any electrons' heat and a film's interfaces are left out.", "known_error": "It usually reads low, and it failed its check on films. For about 55 bulk oxide glasses at room temperature, it gave a median 0.8 of the measured value, and 0.65 to 1.1 for eight in ten. About a quarter of those were measured as diffusivities, which we multiplied by our own heat capacities. For 19 oxide and nitride films the median was 0.8 too, but that range was 0.5 to 1.6, and it predicted the changes between one laboratory's films no better than assuming none. In–Zn and In–Ga–Zn oxides read 0.45 to 0.75, and no oxide of Hf or Zr could be checked. Other temperatures are nearly unchecked, and the cold values can be much lower still, as Si₃N₄'s was at 100 K.", "at_300_k_w_per_m_k": 1.07, "along_x_y_and_z_at_300_k_w_per_m_k": [1.08, 1.06, 1.05], "by_temperature_w_per_m_k": {"100 K": 0.492, "150 K": 0.71, "200 K": 0.87, "250 K": 0.985, "300 K": 1.07, "400 K": 1.17, "500 K": 1.22, "600 K": 1.26}}, "dielectric_response": {"method": "Perturbation theory in r²SCAN+rVV10 by our DFT code, on a shifted 2×2×2 mesh, with the ions' part from the harmonic modes at Γ. One soft mode can dominate that part in a cell.", "known_error": "These weren't themselves checked against measurements. In 356 oxide cells both constants were a median 2% above those of a method in VASP, whose static constant erred by about 25% against measured oxides. That one was 1.6 to 1.8 times too high for five of nine films with much La or Zr, and only 0.4 to 0.6 of the four highest measured constants, those of Nb₂O₅, SrTa₂O₆, LaLuO₃ and a bismuth borate.", "electronic_dielectric_constant": 5.01, "static_dielectric_constant": 24.9, "mean_born_charges_e": {"O": -2.59, "Ti": 4.97, "Zr": 5.33}}, "run_times": ["r²SCAN+rVV10 relaxation, perturbation theory with a field and Allen–Feldman sums in our DFT code (102 atoms): 405 s on 16 vCPUs (AMD EPYC)."]}